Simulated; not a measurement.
{"formula": "CaCrIn5", "space_group": "P4/mmm", "property": "plasma frequency and Fermi velocity", "method": {"name": "r²SCAN", "program": "The DFT code and BoltzTraP2 26.3.1", "known_error": "In our tests on 28 metals, its plasma frequencies missed the measured ones by 13% in the median and were mostly too high, most of all in the magnets Fe and FeSn, at 1.7 and 2.6 times the measured."}, "notes": ["BoltzTraP2 interpolated the bands from 715 irreducible k-points. The sums over the Fermi surface are at 300 K, without spin–orbit coupling. The plasma frequency is Drude's, unscreened. All electrons are taken to have one mean free path λ, which isn't calculated. Correlations that make electrons heavier are left out.", "These are the figures of the magnetic order that is given, and can change much with that order.", "The remaining notes are on the crystal's structure and ground state.", "r²SCAN puts the magnetic metals Cr, Fe and Co too low in energy beside many of their compounds, so one that has been made can seem unstable, most of all where that element is among its competing phases.", "r²SCAN can give a metal moments that are too large, or that the real one lacks, and can choose the wrong order."], "structure": {"cell": {"a": 4.769, "c": 7.553}, "sites": [["Ca", "1a", 0, 0, 0], ["Cr", "1b", 0, 0, 0.5], ["In", "1c", 0.5, 0.5, 0], ["In", "4i", 0, 0.5, 0.2962]], "relaxed_in": "r²SCAN", "starting_structure": "a calculated one from the Alexandria database"}, "values": {"plasma_frequency_eV": 4.94, "rms_fermi_velocity_1e5_m_per_s": 7.75, "resistivity_times_mean_free_path_1e-16_ohm_m2": 17.0, "lowest_plasma_frequency_eV": 4.7, "highest_plasma_frequency_eV": 5.39, "resistivity_times_mean_free_path_along_best_axis_1e-16_ohm_m2": 14.8, "resistivity_times_mean_free_path_along_worst_axis_1e-16_ohm_m2": 18.3, "spin_polarisation_of_current_percent": -4}, "ground_state": {"method": "r²SCAN", "program": "dft", "energy_above_hull_meV_per_atom": 40, "magnetic_order": "ferromagnetic"}, "notes_on_the_results": {"notes": ["The plasma frequency is 4.70 eV in the ab plane and 5.39 along c, with a root mean square of 4.94.", "The resistivity times λ is 18.3 × 10⁻¹⁶ Ω m² in the ab plane and 14.8 along c, with a harmonic mean of 17.0.", "The mean plasma frequency is 3.41 eV for the majority spin and 3.57 eV for the minority spin, which add in squares. In these sums the two spins have 0.19 and 0.20 states per eV and atom, with root-mean-square velocities of 7.69 and 7.80 × 10⁵ m/s. With one relaxation time, the current's spin polarisation is 4%, in favour of the minority spin."]}, "run_times": {"this_property": ["r²SCAN single point with band energies, 7 runs (7 atoms, 512 k-points, spin-polarised): from 11 s (bands at 50 k-points) to 25 s (bands at 715 k-points) on 16 vCPUs (AMD EPYC), summing to 2.1 min.", "BoltzTraP2, band interpolation and Boltzmann transport, 4 runs (7 atoms, 10 bands): from 11 s (50 irreducible k-points) to 18 s (292 irreducible k-points) on 4 vCPUs (AMD EPYC), summing to 53 s.", "Together these used 38 vCPU-minutes."]}}